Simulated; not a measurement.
{"material": "amorphous Ni₅₉Al₂₂Nb₁₂W₇", "nominal_atomic_percent": {"Al": 22.0, "Nb": 12.0, "Ni": 59.0, "W": 7.0}, "how_its_cells_were_made": "The learned potential PET-MAD-S 1.6 cooled 6 melts of about 100 atoms (starting temperature 2000 to 2300 K) at 22 to 25 K/ps, with its pressure corrected to DFT's, to 45% of their starting temperature, and then to 300 K in a few ps. VASP, in r²SCAN at one k-point, without spin, then relaxed each glass's atoms and volume at 0 K. So fast a quench leaves more disorder than a real glass has, and the composition may really crystallise or unmix.", "cell": "Number 3 of 6. One cell's values scatter about the glass's.", "atoms_in_the_cell": {"Al": 22, "Nb": 12, "Ni": 59, "W": 7}, "structure": {"method": "A learned potential's quench, relaxed in r²SCAN by VASP.", "cubic_cell_side_angstrom": 10.764, "positions_angstrom": {"Al": [[9.21, 8.73, 6.35], [10.12, 5.73, 1.23], [1.37, 2.71, 6.38], [2.41, 2.14, 1.43], [5.1, 7.31, 8.77], [8.33, 5.6, 3.15], [3.36, 5.38, 8.47], [9.79, 9.84, 10.16], [7.9, 1.44, 5.46], [5.35, 3.32, 1.06], [10.41, 4.54, 5.4], [4.96, 9.92, 1.62], [6.89, 4.26, 9.55], [1.59, 7.5, 8.08], [5.92, 3.67, 5.67], [1.48, 4.48, 2.06], [5.19, 0.52, 8.43], [9.85, 6.56, 7.89], [7.23, 8.1, 4.61], [6.19, 0.06, 3.87], [4.46, 3.04, 9.19], [1.85, 9.23, 10.17]], "Nb": [[8.24, 3.31, 1.2], [4.22, 6.06, 1.77], [0.2, 3.12, 10.59], [1.07, 0.1, 3.21], [4.26, 9.89, 5.85], [8.18, 0.38, 8.1], [2.19, 0.09, 7.91], [8.3, 7.7, 0.59], [6.94, 10.09, 10.45], [0.41, 8.56, 1.72], [2.45, 7.87, 3.96], [9.17, 10.51, 1.95]], "Ni": [[4.32, 9.5, 10.02], [5.64, 7.76, 0.44], [2.95, 4.23, 0.14], [1.54, 2.76, 3.75], [8.47, 1.74, 3.17], [9.15, 5.22, 9.94], [0.04, 8.79, 4.34], [10.63, 1.97, 2.05], [0.62, 0.48, 0.34], [3.2, 8.37, 1.61], [5.65, 1.21, 6.02], [6.96, 9.9, 6.09], [0.69, 6.96, 5.77], [7.18, 6.58, 9.38], [8.76, 10.18, 4.38], [8.22, 3.76, 4.71], [6.13, 4.61, 3.06], [6.77, 1.04, 1.58], [4.99, 5.39, 10.19], [4.67, 1.07, 0.07], [3.55, 8.78, 7.9], [0.26, 6.38, 3.41], [4.95, 8.43, 3.74], [9.05, 7.91, 2.99], [6.19, 2.43, 3.69], [5.41, 7.68, 6.22], [5.67, 5.31, 7.51], [9.49, 2.58, 6.69], [4.45, 1.43, 2.43], [10.65, 7.56, 10.08], [2.18, 0.63, 5.36], [3.17, 6.86, 6.36], [2.05, 3.33, 8.59], [3.45, 10.3, 3.53], [1.68, 6.59, 1.15], [3.67, 3.79, 2.78], [2.74, 10.63, 1.14], [6.73, 1.9, 10.05], [10.47, 4.1, 8.14], [7.55, 7.15, 7.05], [8.68, 2.87, 8.99], [10.08, 4.0, 2.98], [9.0, 1.24, 10.71], [1.44, 5.2, 7.1], [10.3, 1.98, 4.54], [10.75, 9.28, 8.1], [2.54, 1.45, 9.85], [6.92, 5.78, 5.2], [3.14, 7.15, 10.13], [6.56, 2.68, 7.74], [6.47, 6.96, 2.64], [9.21, 6.61, 5.24], [3.66, 1.88, 7.18], [7.06, 9.21, 2.31], [3.65, 4.18, 6.4], [6.2, 9.2, 8.16], [6.97, 5.47, 0.86], [8.46, 8.48, 8.79], [1.68, 9.1, 6.14]], "W": [[8.11, 4.64, 7.13], [2.19, 5.1, 4.64], [3.81, 2.24, 4.68], [4.59, 5.87, 4.52], [1.0, 5.45, 9.77], [10.72, 1.38, 8.56], [10.54, 0.24, 6.2]]}}, "density": {"method": "The volume that VASP's r²SCAN gave after the learned potential's quench.", "known_error": "Against 31 measured amorphous metals it was 3% high on average, and its root-mean-square error in a change was 9%.", "g_per_cm3": 8.6}, "resistivity": {"method": "Calculated by the Kubo–Greenwood formula, in r²SCAN without spin, by our plane-wave PAW DFT code, at 500 eV on a shifted 3×3×3 mesh. The formula's delta function is broadened to a half-width of 0.1 eV at 1/e of its height. The conductivity is averaged over the axes. The structure is VASP's relaxed one, with no thermal motion, so the temperature enters only by the Fermi function. Spin–orbit coupling, localisation beyond the cell, and a real sample's impurities, voids and surfaces are left out.", "known_error": "It narrowly missed our bar on 93 measured amorphous metals with under 40% of Mn, Fe and Co. It was about 10% low on average, and the root-mean-square error of the logarithm was 26% (32% among films), against 53% for one constant. By a split made afterwards, the 71 that are based on transition metals give 21% against 28%, with 83% of clearly different pairs in the right order, where our bar is 85%. All ten that measure over 300 µΩ cm came out at 0.4 to 0.7 of that. Only one of the 93 held nitrogen, and none was a boride or phosphide of an early transition metal.", "at_300_k_microohm_cm": 148.0, "at_other_broadenings_microohm_cm": {"0.05 eV": 143.0, "0.2 eV": 151.0, "0.4 eV": 148.0}, "notes_on_the_results": {"cautions": ["Among the checked alloys that were calculated at 100 to 200 µΩ cm, one constant did as well as this method (22%), so a small difference from another such alloy may not be real."]}}, "density_of_states": {"method": "Our sums over the same levels, in r²SCAN without spin, by our plane-wave PAW DFT code, each broadened by exp(−x²/s²) with s = 0.15 eV, and counting both spins.", "known_error": "It wasn't checked against measurements. A measured Sommerfeld coefficient is larger than the bare one, by the electrons' coupling to vibrations and spins.", "at_the_fermi_level_per_ev_and_atom": 0.73}, "run_times": ["r²SCAN ground state and Kubo–Greenwood sums in our DFT code (100 atoms): 184 s on 16 vCPUs (AMD EPYC)."]}